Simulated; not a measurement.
{"formula": "SnSbBS4", "space_group": "P2_1", "property": "Seebeck coefficient against doping and temperature", "of": {"carriers": "electrons"}, "method": {"name": "Boltzmann equation at a constant relaxation time, on HSE06's bands with spin–orbit coupling, as our own script fitted them to its levels and r²SCAN's", "program": "The DFT code and BoltzTraP2 26.3.1", "known_error": "In our only tests with gaps over 1 eV in r²SCAN, on three oxides and TiCoSb, whose gaps reach 2.2 eV, it fell short of all 14 measured coefficients, typically by a third."}, "notes": ["BoltzTraP2 interpolated the bands from 296 k-points that symmetry leaves distinct, and misses further points near the edges by about 2 meV.", "Each mass is that of one parabolic band with as many electrons and the same conductivity or Seebeck coefficient.", "The values without an axis are for grains of all orientations side by side. In so low a symmetry the axes are the conductivity's principal ones, which are found anew at each doping and temperature.", "While one sign of carrier conducts, the coefficient depends on how the relaxation time changes with energy, and not on its length. The second set of values has scattering in proportion to the density of states, which in doped crystals missed measurements by more, nearly always falling short, and sometimes had the wrong sign.", "Doping only moves the Fermi level in the static crystal's bands, which is crude at 10²¹ per cm³. Phonon drag and polarons are left out, and whether the crystal can be so doped or so heated isn't calculated.", "The remaining notes are on the crystal's structure and ground state.", "The gap in r²SCAN+rVV10 is typically 20 to 30% too narrow, by our tests."], "structure": {"cell": {"a": 5.976, "b": 6.22, "c": 9.264, "beta": 108.03}, "sites": [["Sn", "2a", 0.2311, 0, 0.4376], ["Sb", "2a", 0.1975, 0.9277, 0.8389], ["B", "2a", 0.3386, 0.4254, 0.8007], ["S", "2a", 0.0586, 0.4209, 0.8367], ["S", "2a", 0.0884, 0.411, 0.4205], ["S", "2a", 0.4872, 0.1786, 0.7814], ["S", "2a", 0.4945, 0.6712, 0.7931]], "relaxed_in": "r²SCAN+rVV10", "starting_structure": "a guess, made by putting other elements into another crystal's structure, and relaxing or resizing it with learned potentials"}, "values": {"net_doping_per_cm3": [1e+18, 1e+19, 1e+20, 1e+21], "seebeck_coefficient_microvolt_per_K": {"300 K": [-482, -290, -133, -56], "600 K": [-612, -416, -233, -101], "900 K": [-687, -490, -298, -133]}, "seebeck_coefficient_with_scattering_by_density_of_states_microvolt_per_K": {"300 K": [-385, -200, -69, 11], "600 K": [-507, -311, -134, -13], "900 K": [-581, -383, -194, -48]}, "seebeck_coefficient_by_axis_microvolt_per_K": {"best conducting": {"300 K": [-490, -299, -142, -64], "600 K": [-628, -432, -249, -116], "900 K": [-706, -508, -316, -149]}, "second": {"300 K": [-481, -290, -129, -40], "600 K": [-598, -401, -216, -73], "900 K": [-661, -464, -270, -100]}, "third": {"300 K": [-457, -265, -109, -71], "600 K": [-593, -398, -222, -115], "900 K": [-684, -486, -298, -143]}}, "conductivity_over_relaxation_time_1e18_per_ohm_m_s": {"300 K": [0.05, 0.49, 4.6, 33], "600 K": [0.042, 0.42, 3.9, 29], "900 K": [0.033, 0.33, 3.2, 25]}, "conductivity_over_relaxation_time_by_axis_1e18_per_ohm_m_s": {"best conducting": {"300 K": [0.066, 0.66, 6.4, 54], "600 K": [0.061, 0.61, 5.9, 49], "900 K": [0.052, 0.52, 5.1, 43]}, "second": {"300 K": [0.065, 0.64, 5.9, 35], "600 K": [0.051, 0.51, 4.8, 29], "900 K": [0.037, 0.37, 3.5, 23]}, "third": {"300 K": [0.019, 0.19, 1.4, 9.2], "600 K": [0.013, 0.13, 1.2, 8.3], "900 K": [0.01, 0.099, 0.94, 7.4]}}, "fermi_level_above_the_conduction_band_bottom_eV": {"300 K": [-0.07, -0.01, 0.08, 0.25], "600 K": [-0.22, -0.1, 0.04, 0.22], "900 K": [-0.4, -0.22, -0.04, 0.19]}, "conductivity_mass_in_electron_masses": {"300 K": [0.56, 0.57, 0.61, 0.86], "600 K": [0.67, 0.68, 0.71, 0.99], "900 K": [0.85, 0.86, 0.89, 1.1]}, "seebeck_mass_in_electron_masses": {"300 K": [0.91, 0.94, 1.1, 1.9], "600 K": [1.3, 1.3, 1.4, 1.8], "900 K": [1.5, 1.5, 1.5, 1.7]}, "highest_power_factor_over_relaxation_time_1e10_W_per_m_K2_s": {"300 K": 11, "600 K": 31, "900 K": 45}, "doping_at_that_power_factor_per_cm3": {"300 K": 7e+20, "600 K": 6e+20, "900 K": 7e+20}, "seebeck_coefficient_at_that_power_factor_microvolt_per_K": {"300 K": -67, "600 K": -124, "900 K": -158}, "with_a_coefficient_of_at_least_100_microvolt_per_K": {"highest_power_factor_over_relaxation_time_1e10_W_per_m_K2_s": {"300 K": 9.1}, "doping_at_that_power_factor_per_cm3": {"300 K": 2e+20}, "seebeck_coefficient_at_that_power_factor_microvolt_per_K": {"300 K": -100}}, "gap_of_these_bands_eV": 2.18}, "ground_state": {"method": "r²SCAN+rVV10", "program": "dft", "energy_above_hull_meV_per_atom": 0, "magnetic_order": "none"}, "notes_on_the_results": {"notes": ["The bands are r²SCAN's, corrected by a fit to HSE06's own levels at 37 k-points. Near the edges the fit misses a point that is left out of it by about 2 meV, on average.", "The bands have a gap of 2.18 eV, against a gap of 1.81 eV in r²SCAN with spin–orbit coupling.", "Within 0.3 eV of their bottom, the conduction bands have minima at a point near k = (0.15, 0, −0.21) (2 valleys, in one spin–orbit branch), at a point near k = (0.14, 0, −0.19) (2 valleys, in one spin–orbit branch, 0.03 eV higher), at a point near k = (0.5, 0.28, 0) (2 valleys, in one spin–orbit branch, 0.13 eV higher), at a point near k = (0.5, 0.28, 0) (2 valleys, in one spin–orbit branch, 0.16 eV higher) and further off at other points. Here k is in the reciprocal axes of the conventional cell. Valleys with a barrier of under 15 meV between them count as one. Where the coupling parts the spins, a valley that is named for a point may lie beside it.", "The highest power factor is sought among the dopings of 10¹⁷ to 10²¹ per cm³ that give the coefficient the carriers' own sign, and leave the Fermi level within 0.5 eV of the gap. At 300 K its coefficient is under 100 μV/K in size, so the carriers' own conduction of heat would leave a poor thermoelectric."]}, "run_times": {"this_property": ["r²SCAN single point, 2 runs (14 atoms): 10 s (30 k-points) and 31 s (120 k-points) on 4 vCPUs (AMD EPYC).", "r²SCAN single point with band energies (14 atoms, 30 k-points, bands at 101 k-points): 16 s on 16 vCPUs (AMD EPYC).", "r²SCAN single point with band energies, 2 runs (14 atoms, 30 k-points): 20 s (bands at 20 k-points) and 23 s (bands at 36 k-points) on 4 vCPUs (AMD EPYC).", "r²SCAN+SOC single point with band energies, 6 runs (14 atoms, 30 k-points): from 11 s (bands at 6 k-points) to 60 s (bands at 95 k-points) on 16 vCPUs, summing to 2.8 min.", "Gaussian-process model of a hybrid's correction to the bands, 3 runs: 1 to 2 s each on 4 vCPUs (AMD EPYC), summing to 5 s.", "HSE06+SOC single point with band energies, 2 runs (14 atoms, 12 k-points, light settings): 1.7 min (bands at 13 k-points) and 2.0 min (bands at 18 k-points) on 16 vCPUs (AMD EPYC).", "BoltzTraP2, band interpolation and Boltzmann transport (14 atoms, 20 bands, 296 irreducible k-points): 5 s on 4 vCPUs (AMD EPYC).", "BoltzTraP2, band interpolation and search for valleys (14 atoms, 20 bands, 296 irreducible k-points): 3 s on 4 vCPUs (AMD EPYC).", "Together these used 1.9 vCPU-hours."]}}